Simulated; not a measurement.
{"step": "Si–Si + H₂ → Si–H + H–Si", "site": "a vacancy of O", "place": "1.9 Å into the amorphous SiO₂ from interface 1, the upper (110) face of Si under SiO₂", "stack": "HfO₂/SiO₂ on Si(110)", "series": ["the step Si–Si + H₂ → Si–H + H–Si, at the O vacancy of amorphous SiO₂ in a stack of HfO₂/SiO₂ on Si(110), by its depth at interface 1, the upper (110) face of Si under SiO₂"], "model": "The clean cell has 290 atoms and is 10.9 × 11.5 Å in the plane. It repeats 15 Å of Si, 5 Å of amorphous SiO₂, 10 Å of amorphous HfO₂ and 5 Å of amorphous SiO₂, with no vacuum. The cell is a periodic stack of 15 Å of Si(110), at its own r²SCAN lattice in the plane, and 10 Å of amorphous HfO₂, of about 8.9 g/cm³, with 5 Å of amorphous SiO₂ between them on each side. The channel's two faces have 20 Si–O and 4 Si–H bonds. The film has just enough oxygen to close every shell. The learned potentials NEP89 and PET-MAD melted the film and cooled it over about 160 ps, with restraints that kept the faces' chosen bonds, the layers and a small dipole, and kept it from crystallising. It was chosen from several such quenches for a clean gap and a weak field in the channel, in r²SCAN. r²SCAN made and undid 24 defects in it, to let it settle, and relaxed its atoms and its period. A real interface has many local structures, and this is only one model.", "method": "Plane-wave PAW DFT in our DFT code, with waves that fade out about a cutoff of 510 eV and end at 561, the one k-point (¼, ¼, ¼) and 0.01 eV of Gaussian smearing. A model of springs sketched routes for this step, with its possible partners and the sides from which they meet. A learned potential followed those, and proposed 4 routes. The meta-GGA r²SCAN took a single point at each one's top, and relaxed the ends of the lowest 3, with all atoms free in a fixed lattice. It ran a climbing-image nudged elastic band of five inner images on 3 of them, and the one with about the lowest top is given, with a preference for the named bonds and for low ends. The screened hybrid HSE06 then relaxed that route's ends and band again. The values in the double range-separated hybrid HISS are single points on HSE06's structures. The values in r²SCAN+rVV10 and the GGA RPBE are single points on r²SCAN's structures. The periodic images of each stage's fitted dipole are removed by this study's own model of layered dielectrics. Every functional's start, top and end were solved with a search for lower electronic states. This is one step at one site of one model, and another mechanism can be lower. The energies have no vibrations, tunnelling or temperature.", "known_errors": "Against 10 measured activation energies of H₂'s reaction with dangling bonds and of the H's loss, with zero-point terms, HSE06 was 0.35 eV off on average (16% of their size). That missed our marks, but beat predicting no change between like cases. The others' mean misses were: HISS 0.36 eV (17%), r²SCAN 0.39 eV (18%). At the Si and Ge of a channel, its barriers counted from H₂ in the gas were on average 0.33 eV too low (21%), and its energies to free an H atom 0.48 eV too high (18%). Some of the measured barriers count from H₂ dissolved in the oxide, which could move that first error by 0.1 eV (6%) either way. Those are all in Si, SiGe, SiC or SiO₂, and no other material's, passivant's or step's energy was checked. In 162 cases drawn at random, a wider search from another seed found a top over 0.1 eV lower in r²SCAN for 11, by up to 1.05 eV (65% of its barrier). In 124 cases, VASP's r²SCAN barrier on the same structures differed by 0.01 eV on average (0.9%). A site alone was relaxed once from the clean stack's structure, with no search for lower forms. ", "conventions": "The reaction energy is the end's less the start's. Each is this route's own local minimum, with the reactants or the products side by side, and their lowest form can lie well under it. Atoms keep their numbers in the clean stack, but for added ones and the site's own H, which follow those, and z runs across the layers. Each near atom is given in one periodic image, so a bond may cross the cell's edge. An IAO charge is an atom's charge in our DFT code's intrinsic atomic orbitals.", "bonds_in_HSE06": {"broken": ["Si125–Si175", "Hf283–H291", "H291–H292"], "formed": ["Si125–H291", "Si175–H292"]}, "barrier_eV": {"HSE06": 1.82, "HISS": 1.88, "r²SCAN": 1.72, "r²SCAN+rVV10": 1.72, "RPBE": 1.86}, "reverse_barrier_eV": {"HSE06": 2.31, "HISS": 2.43, "r²SCAN": 2.23, "r²SCAN+rVV10": 2.2, "RPBE": 2.28}, "reaction_energy_eV": {"HSE06": -0.49, "HISS": -0.54, "r²SCAN": -0.51, "r²SCAN+rVV10": -0.48, "RPBE": -0.41}, "eV over the neutral site alone and H₂ in the gas": {"start": {"HSE06": 0.49, "HISS": 0.43, "r²SCAN": 0.41, "r²SCAN+rVV10": 0.29, "RPBE": 0.82}, "top": {"HSE06": 2.3, "HISS": 2.32, "r²SCAN": 2.13, "r²SCAN+rVV10": 2.01, "RPBE": 2.68}, "end": {"HSE06": 0.0, "HISS": -0.11, "r²SCAN": -0.1, "r²SCAN+rVV10": -0.19, "RPBE": 0.41}}, "agreement_of_the_functionals": {"spread_of_the_barrier": "0.16 eV, or 9% of HSE06's barrier", "all_give_the_reaction_energy_one_sign": true}, "paths": {"HSE06": {"distance_along_it_angstrom": [0.0, 1.12, 2.23, 4.98, 6.68, 8.48, 10.4], "uncorrected_energy_eV": [0.0, 0.01, 0.1, 0.45, 1.84, -0.08, -0.49], "lengths_angstrom": {"Si125–Si175": [2.35, 2.35, 2.35, 2.4, 2.72, 3.14, 3.23], "Si125–H291": [4.3, 3.98, 3.81, 2.49, 1.77, 1.44, 1.46], "Si175–H292": [3.39, 3.07, 3.34, 2.73, 2.38, 1.49, 1.46], "Hf283–H291": [2.33, 2.37, 2.31, 3.99, 5.0, 6.18, 6.69], "H291–H292": [0.76, 0.75, 0.75, 0.74, 1.21, 2.01, 2.16]}}, "r²SCAN": {"distance_along_it_angstrom": [0.0, 1.49, 2.76, 4.35, 5.86, 7.56, 9.59], "uncorrected_energy_eV": [0.0, 0.12, 0.15, 0.5, 1.75, -0.05, -0.51], "lengths_angstrom": {"Si125–Si175": [2.36, 2.36, 2.37, 2.41, 2.74, 3.12, 3.24], "Si125–H291": [4.26, 3.47, 2.69, 2.55, 1.77, 1.45, 1.46], "Si175–H292": [3.37, 3.2, 2.87, 2.69, 2.38, 1.49, 1.46], "Hf283–H291": [2.33, 2.58, 3.46, 4.2, 5.01, 6.14, 6.69], "H291–H292": [0.75, 0.75, 0.74, 0.74, 1.23, 2.0, 2.17]}}}, "hydrogen's_vibrations_in_r²SCAN": {"moving_atoms_with_all_others_held": ["H291", "H292"], "harmonic_modes_per_cm": {"start": [244, 555, 626, 786, 919, 4178], "top": ["746i", 624, 980, 1100, 1517, 1812], "end": [793, 833, 976, 1091, 2326, 2333], "H₂ in the gas": [4437]}, "zero_point_energy_to_add_eV": {"barrier": {"H": -0.079, "D": -0.056}, "top_over_H₂_in_the_gas": {"H": 0.1, "D": 0.07}, "reverse_barrier": {"H": -0.144, "D": -0.102}, "reaction_energy": {"H": 0.065, "D": 0.046}}}, "rates": {"about": "Estimates as (kT/h) exp(−barrier/kT), with any zero-point term above, and with no entropy or tunnelling. They are for atoms that already lie as at that end, so the supply of a reactant isn't in them. A barrier under 0.15 eV has none, nor has a path with no top between its ends, or an end that is held or that lies over a dip. The isotope ratio is from the harmonic partition functions of the modes above. An error of 0.1 eV is a factor of 18 at 125 °C, and of 6 at 400 °C.", "forward at 125 °C": {"log10_per_second": {"HSE06": -9.1, "HISS": -9.9, "r²SCAN": -7.9, "r²SCAN+rVV10": -7.9, "RPBE": -9.6}, "spread_in_decades": 2.0, "rate_over_that_with_D_for_every_moving_H": 2.9}, "forward at 400 °C": {"log10_per_second": {"HSE06": 0.1, "HISS": -0.3, "r²SCAN": 0.9, "r²SCAN+rVV10": 0.9, "RPBE": -0.2}, "spread_in_decades": 1.2, "rate_over_that_with_D_for_every_moving_H": 2.3}, "reverse at 125 °C": {"log10_per_second": {"HSE06": -14.5, "HISS": -16.0, "r²SCAN": -13.5, "r²SCAN+rVV10": -13.1, "RPBE": -14.1}, "spread_in_decades": 2.9, "rate_over_that_with_D_for_every_moving_H": 3.5}, "reverse at 400 °C": {"log10_per_second": {"HSE06": -3.1, "HISS": -4.0, "r²SCAN": -2.5, "r²SCAN+rVV10": -2.2, "RPBE": -2.8}, "spread_in_decades": 1.8, "rate_over_that_with_D_for_every_moving_H": 2.2}}, "electrons_in_HSE06": {"gap of Si, eV": 1.13, "start": {"iao_charges": {"H291": 0.01, "H292": 0.03, "Si175": 1.36, "Si125": 1.36}}, "top": {"iao_charges": {"H291": -0.06, "H292": -0.3, "Si175": 1.59, "Si125": 1.6}}, "end": {"iao_charges": {"H291": -0.22, "H292": -0.19, "Si175": 1.53, "Si125": 1.58}}}, "ends_in_HSE06": {"start": [{"atom": "H291", "bonds_angstrom": {"H292": 0.756, "Hf283": 2.331}, "bond_angles_degrees": [84.5]}, {"atom": "H292", "bonds_angstrom": {"H291": 0.756}}, {"atom": "Si175", "bonds_angstrom": {"O189": 1.599, "O100": 1.605, "O167": 1.632, "Si125": 2.353}, "bond_angles_degrees": [97.7, 103.7, 109.7, 112.0, 114.1, 118.4]}, {"atom": "Si125", "bonds_angstrom": {"O247": 1.615, "O102": 1.618, "O272": 1.64, "Si175": 2.353}, "bond_angles_degrees": [93.5, 106.3, 110.1, 110.7, 113.9, 120.3]}], "end": [{"atom": "H291", "bonds_angstrom": {"Si125": 1.464}}, {"atom": "H292", "bonds_angstrom": {"Si175": 1.456}}, {"atom": "Si175", "bonds_angstrom": {"H292": 1.456, "O189": 1.599, "O167": 1.612, "O100": 1.617}, "bond_angles_degrees": [104.9, 105.4, 108.5, 109.7, 110.7, 117.1]}, {"atom": "Si125", "bonds_angstrom": {"H291": 1.464, "O102": 1.612, "O247": 1.613, "O272": 1.626}, "bond_angles_degrees": [99.6, 107.1, 107.2, 108.7, 115.1, 118.3]}]}, "near_atoms_in_HSE06_angstrom": {"start": {"H292": [2.49, 0.75, 1.27], "H291": [2.61, 1.4, 0.89], "Hf278": [-1.64, 0.6, 1.28], "O205": [-0.38, -1.09, 1.77], "O161": [-2.0, 1.07, -0.59], "Si175": [1.38, 0.69, -1.94], "O189": [0.63, 1.65, -0.9], "O247": [-0.04, -2.05, -0.64], "O281": [-0.05, 2.12, 1.52], "Si125": [1.07, -1.63, -1.74], "Si225": [-0.26, -2.44, 0.89], "Si228": [0.6, 2.84, 0.18], "O167": [2.94, 0.75, -1.46], "O272": [2.53, -1.87, -1.03], "O133": [2.9, -0.94, 1.96], "O100": [1.19, 1.26, -3.43], "O107": [-1.95, -1.16, -2.93], "Si277": [-3.16, 1.56, -1.61], "O210": [0.89, 0.58, 3.74], "Si212": [3.64, -0.71, -1.34], "O286": [2.02, 3.38, 0.75], "O102": [0.92, -2.55, -3.06], "Hf283": [1.78, 2.4, 2.83], "Si88": [-0.06, 1.16, -4.52], "Si95": [-1.32, -0.85, -4.44], "Hf216": [2.66, -0.61, 3.95], "O223": [4.67, -0.68, -0.09], "Si137": [4.4, -1.17, 1.45], "O101": [4.13, -1.02, -2.83], "O146": [3.34, 1.42, 3.6], "Si90": [0.04, -2.72, -4.46], "O196": [1.25, -5.38, -0.32], "O202": [5.14, 3.02, 1.51], "Si89": [4.28, -0.68, -4.46]}, "top, those over 0.1 Å from the start": {"H292": [0.0, 0.0, 0.0], "H291": [0.44, -0.38, -1.06], "Hf278": [-1.44, 0.51, 1.19], "O205": [-0.3, -1.25, 1.92], "Si175": [1.32, 0.79, -1.81], "O189": [0.66, 2.09, -1.22], "O247": [0.15, -2.46, -0.5], "O281": [0.07, 2.08, 1.45], "Si125": [1.11, -1.92, -1.64], "Si225": [-0.22, -2.6, 1.06], "O167": [2.78, 0.68, -1.18], "O272": [2.63, -1.95, -1.11], "O133": [2.96, -0.77, 1.9], "O100": [1.19, 0.82, -3.4], "O286": [2.13, 3.3, 0.73], "Si88": [-0.06, 1.04, -4.5], "O101": [4.04, -0.77, -2.86]}, "end, those over 0.1 Å from the start": {"H292": [-0.13, 0.15, -1.47], "H291": [1.06, -1.12, -2.74], "Hf278": [-1.54, 0.66, 1.25], "O205": [-0.3, -1.05, 1.68], "O161": [-1.94, 1.23, -0.58], "Si175": [1.08, 0.88, -1.81], "O189": [0.95, 2.38, -1.27], "O247": [0.18, -2.25, -0.69], "O281": [0.16, 2.03, 1.36], "Si125": [1.19, -2.34, -1.94], "Si228": [0.73, 3.02, 0.17], "O167": [2.34, 0.26, -1.01], "O272": [2.7, -2.35, -1.33], "O133": [2.94, -0.75, 1.95], "O100": [1.23, 1.02, -3.42], "O107": [-2.03, -1.32, -2.92], "Si212": [3.42, -0.88, -1.36], "O286": [2.14, 3.42, 0.85], "O102": [0.81, -3.44, -3.06], "Hf283": [1.84, 2.48, 2.85], "Si88": [-0.05, 0.96, -4.48], "Si95": [-1.28, -1.08, -4.37], "O223": [4.54, -0.76, -0.2], "Si137": [4.4, -1.07, 1.4], "O101": [3.87, -0.62, -2.86], "Si90": [-0.04, -3.07, -4.47], "O196": [1.18, -5.24, -0.34], "O202": [5.21, 3.08, 1.56], "Si89": [4.15, -0.66, -4.49]}}, "other_routes_in_r²SCAN": ["Its top lies 0.01 eV under the given one's, and in it Si175–H291 also forms, Si225–H292 also forms and Si175–H292 doesn't change as named.", "Its top lies 0.20 eV over the given one's."], "run_times": ["r²SCAN relaxation in our DFT code (290 atoms): 198 s on 16 vCPUs (AMD EPYC).", "r²SCAN single point with a search for lower states in our DFT code, 5 runs (289 to 291 atoms): 184 to 1,138 s each on 32 vCPUs (AMD EPYC, Intel Xeon).", "sketches of the reaction's routes from a model of springs: 4 s on 2 vCPUs (AMD EPYC).", "searches for saddles and their ends with a learned potential, and not DFT (291 atoms): 81 s on one shared H100.", "r²SCAN single point in our DFT code, 4 runs (291 atoms): 82 to 116 s each on 16 vCPUs (AMD EPYC, Intel Xeon).", "r²SCAN relaxation of a reaction's end in our DFT code, 7 runs (289 to 291 atoms): 204 to 764 s each on 16 vCPUs (AMD EPYC, Intel Xeon).", "r²SCAN elastic band in our DFT code, 3 runs (291 atoms): 941 to 1,220 s each on 32 vCPUs (AMD EPYC).", "HSE06 relaxation in our DFT code (290 atoms): 464 s on 32 vCPUs (AMD EPYC).", "HSE06 single point with a search for lower states in our DFT code (290 atoms): 86 s on one H200.", "HSE06 relaxation of a reaction's end in our DFT code, 3 runs (289 to 291 atoms): 469 to 1,310 s each on 32 vCPUs (AMD EPYC, Intel Xeon).", "HSE06 elastic band in our DFT code (291 atoms): 7,058 s on 60 vCPUs (Intel Xeon).", "HSE06 single point with a search for lower states in our DFT code, 3 runs (291 atoms): 1,439 to 3,280 s each on 60 vCPUs (Intel Xeon).", "HSE06 single point with a search for lower states in our DFT code (289 atoms): 70 s on one H100.", "HISS single point with a search for lower states in our DFT code, 3 runs (291 atoms): 1,415 to 2,901 s each on 60 vCPUs (Intel Xeon).", "HISS single point with a search for lower states in our DFT code (290 atoms): 100 s on one H200.", "HISS single point with a search for lower states in our DFT code (289 atoms): 91 s on one H100.", "RPBE single point with a search for lower states in our DFT code, 5 runs (289 to 291 atoms): 87 to 574 s each on 32 vCPUs (AMD EPYC, Intel Xeon).", "r²SCAN+rVV10 single point with a search for lower states in our DFT code, 5 runs (289 to 291 atoms): 114 to 205 s each on 32 vCPUs (AMD EPYC, Intel Xeon).", "r²SCAN displacements of hydrogen in our DFT code, 3 runs (291 atoms): 458 to 1,721 s each on 16 vCPUs (AMD EPYC, Intel Xeon)."]}